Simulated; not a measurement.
{"formula": "Mn4GeSe8", "space_group": "R-3m", "property": "magnetic ground state among collinear orders", "method": {"name": "r²SCAN", "program": "dft", "known_error": "On metals of V to Ni other than oxides and halides in our tests, it told rightly whether a magnet has a net moment or is an antiferromagnet in 82 of 96, made strong magnets' net moments 14% too large on average, and gave moments to 13 of 22 that have no magnetic order. Its competing phases and elements may have used any of our builds. Put on one zero, their energies agreed within 0.13 meV per atom in nine of ten, but about one magnetic run in fifty ended in another state."}, "notes": ["The moments are spins alone, and a site's is that within a sphere whose radius is about 0.4 of its atom's shortest bond.", "A label such as Mn1 counts that element's sites, in the structure's order.", "The polarisation is averaged over about 0.1 eV.", "Moments that are too large can reverse the polarisation's sign, as they do in iron.", "In our tests r²SCAN made most magnetic metals' net moments too large, a few by over half. A weak moment can be several times too large, and even a large one may not be real.", "Without a U, r²SCAN can turn an insulating sulfide or selenide with moments into a metal, as r²SCAN did GaV₄S₈ in our tests, though most such metals had no gap in HSE06 either."], "caution": "Some of these results are doubtful; see the notes after them.", "structure": {"cell": {"a": 7.327, "c": 18.818}, "sites": [["Mn", "3a", 0, 0, 0], ["Mn", "9e", 0.5, 0, 0], ["Ge", "3b", 0, 0, 0.5], ["Se", "6c", 0, 0, 0.2605], ["Se", "18h", 0.1634, 0.8366, 0.5906]], "relaxed_in": "r²SCAN", "starting_structure": "a calculated one from the Alexandria database"}, "values": {"magnetic_order": "ferromagnetic", "kind_of_order_is_decided_in_this_method": true, "net_moment_μB_per_formula_unit": 14.0, "magnetisation_T": 0.56, "site_moments_μB": {"Mn1": 4.1, "Mn2": 3.52, "Ge": 0.04, "Se1": -0.19, "Se2": -0.13}, "spin_polarisation_at_fermi_level_percent": 98, "list_of_orders": [{"order": "parallel spins", "energy_meV_per_magnetic_atom": 0}, {"order": "spins opposed in none of the Mn1–Mn2 pairs at 3.66 Å, none of the Mn2–Mn2 pairs at 3.66 Å and half of the Mn1–Mn2 pairs at 6.62 Å", "energy_meV_per_magnetic_atom": 36}, {"order": "spins opposed in 1/3 of the Mn1–Mn2 pairs at 3.66 Å, 2/3 of the Mn2–Mn2 pairs at 3.66 Å and 1/3 of the Mn1–Mn2 pairs at 6.62 Å", "energy_meV_per_magnetic_atom": 49}, {"order": "spins opposed in all of the Mn1–Mn2 pairs at 3.66 Å, none of the Mn2–Mn2 pairs at 3.66 Å and all of the Mn1–Mn2 pairs at 6.62 Å", "energy_meV_per_magnetic_atom": 64}]}, "ground_state": {"method": "r²SCAN", "program": "dft", "energy_above_hull_meV_per_atom": 57}, "notes_on_the_results": {"notes": ["By their coarse meshes of k-points, the list's energies can be several meV off.", "Another structure of this formula, one built by analogy with a form of GeV₄Se₈, in space group F-43m, lies 7 meV per atom below the crystal.", "This is the lowest state found from 11 collinear starts. The list's distances and energies, per Mn, are from rougher runs with fewer k-points, on the structure relaxed from parallel spins. With the full k-points, and relaxed only where that promised a gain, the best other state of short period (spins opposed in all of the Mn1–Mn2 pairs at 3.66 Å, none of Mn2–Mn2 at 3.66 Å and all of Mn1–Mn2 at 6.62 Å) lies 64 meV per Mn higher. An order that turns over less often, as with two layers up and two down, or unevenly, as with one spin in four, lies closer to parallel spins, at +31 meV per Mn with the full k-points, but isn't counted as the best other state. At least one more order whose period is longer than the shortest in its direction lies closer too, and isn't counted either. The list leaves out further states, from +68 up.", "The Mn ions lie on a symmetry axis and, by a rough count from the net moment, may have their d level partly filled, and no run started from a Jahn–Teller distortion that alternates from ion to ion. So r²SCAN could have missed a gap that needs such a distortion, or an order of the orbitals or charges.", "It isn't a half-metal: the minority spin has a gap of 0.57 eV, but the Fermi level lies 0.11 eV below it."]}}